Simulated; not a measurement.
{"formula": "ScZrF6", "space_group": "Fm-3m", "property": "Bader charges", "method": {"name": "r²SCAN, with Bader's analysis of the density", "program": "our DFT code", "known_error": "In our tests on over 100 crystals, our DFT code's and VASP's mean charges of an element differed by 0.01 e in the median, and by about 0.3 e at most, in perchlorates, where our DFT code's match a calculation with all the electrons."}, "notes": ["A Bader charge is not an oxidation state: in a salt it's usually smaller, and in an alloy it also counts how the atoms share the space.", "Our own script averages the atoms' charges, and gives any maximum of the density on a bond between two like atoms of a non-metal or metalloid to those atoms.", "Electrons between the atoms, as in an electride, count as an atom's unless the density has a maximum there.", "The remaining notes are on the crystal's structure and ground state.", "Without a U, r²SCAN can turn an insulating oxide or halide with moments into a metal.", "r²SCAN can give a metal moments that are too large, or that the real one lacks, and can choose the wrong order."], "caution": "The crystal's structure or ground state is in some doubt; see the notes after the results.", "values": {"mean_charges_e": {"Sc": 2.13, "Zr": 2.55, "F": -0.78}, "mean_basin_volumes_Å3": {"Sc": 8.8, "Zr": 11.8, "F": 17.1}}, "structure": {"cell": {"a": 8.253}, "sites": [["Sc", "4a", 0, 0, 0], ["Zr", "4b", 0.5, 0.5, 0.5], ["F", "24e", 0.248, 0, 0]], "relaxed_in": "r²SCAN", "starting_structure": "a calculated one from the Alexandria database"}, "ground_state": {"method": "r²SCAN", "program": "our DFT code", "energy_above_hull_meV_per_atom": 108, "magnetic_order": "ferromagnetic"}, "notes_on_the_results": {"notes": ["The basins leave out 13% of the cell, where the density is under 0.001 electrons per bohr³.", "The remaining notes are on the crystal's structure and ground state.", "The Sc and Zr ions lie on a symmetry axis and, by a rough count from the net moment, may have their d level partly filled, and no run started from a Jahn–Teller distortion that alternates from ion to ion. So r²SCAN could have missed a gap that needs such a distortion, or an order of the orbitals or charges."]}, "run_times": {"this_property": ["Our DFT code, r²SCAN single point with Bader charges (8 atoms, 864 k-points, spin-polarised): 25 s on 4 vCPUs (AMD EPYC)."]}}